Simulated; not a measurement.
{"material": "amorphous Ga₀.₆Ta₀.₄O₁.₆₃N₀.₁₈ on 4H-SiC", "family": "amorphous insulators on GaN and silicon carbide", "design": {"channel": "4H-SiC", "host": "Ga", "guest": "Ta", "share": 0.4, "nitrogen": 0.1}, "what": "one periodic stack of amorphous Ga₀.₆Ta₀.₄O₁.₆₃N₀.₁₈ and 4H-SiC(0001), with two interfaces", "formula": "Ga23Ta15C120H24N8O72Si120", "method": "Quenched from the melt with the learned potential PET-MAD, and partly relaxed in r²SCAN with the channel's inner planes held. The barriers use this stack's line-up, HSE06 edges for the channel, and dielectric-dependent PBE0 edges for the vibrating glass. The channel is two mirrored halves, whose backs are capped with hydrogen and face each other across a gap.", "check_against_measurements": {"summary": "Barriers for holes were compared with 18 photoemission values from three groups, mostly of simple oxides on GaN. A change of insulator within one group's values was 0.63 eV off, against 1.03 eV for predicting no change, but among the metal oxides alone it was hardly better than predicting no change. Barriers for electrons failed the same check (1.6 eV off, no better than no change), and oxynitrides, the interface's own dipole and the other properties are unchecked.", "properties": {"barrier for holes": {"bar": "missed, with an error in a change of 0.63 eV, where 0.5 was allowed and predicting no change gives 1.03", "least_change_taken_as_resolved": "0.65 eV"}}, "failed": {"barrier for electrons": "an error in a change of 1.63 eV, against a bar of 0.50 and 1.60 for predicting no change"}}, "known_limit": "Against 12 measured cases on GaN and SiC, ten of this method's conduction edges were within about 0.8 eV, as often high as low. MgO's was about 3 eV too low, and that of an oxide of Al and Ti 1.5 eV too high. So a change in the barrier for electrons between insulators was no better than predicting none.", "caveats": ["By our own rule, a cell is partly crystallised if its cations' strongest Bragg peak is over half a perfect crystal's. Glassy ones have 0.15 to 0.4 of it, and some lie between.", "The hybrid's gaps of these glasses can miss those of real films by about 2 eV either way. Silica's is 9.9 eV against a measured 8.9 (Afanas'ev and Stesmans, 2000), and MgO's barriers on GaN are 2.3 eV for holes and 0.1 for electrons, against a measured 1.2 and 2.8 (Supardan and colleagues, 2019)."], "quench_ps": 14.1, "partly_crystallised": false, "strongest_bragg_peak_of_the_cations": 0.368, "barriers_ev": {"electrons": -0.141, "holes": 2.254}, "r2scan_gap_at_one_k_point_ev": 1.856, "largest_force_left_ev_angstrom": 0.218, "structure_from_learned_potential": {"lattice_angstrom": [[9.228, 5.328, 0.0], [-9.228, 5.328, 0.0], [0.0, 0.0, 45.43]], "sites_fractional": [["Si", 0.0017, 0.5057, 0.6056], ["Si", 0.1717, 0.8389, 0.6031], ["Si", 0.9994, 0.0012, 0.6043], ["Si", 0.1687, 0.3349, 0.6045], ["Si", 0.3364, 0.6719, 0.603], ["Si", 0.3326, 0.1672, 0.6044], ["Si", 0.4996, 0.502, 0.6027], ["Si", 0.6681, 0.8371, 0.6015], ["Si", 0.5042, 0.0044, 0.6034], ["Si", 0.6667, 0.3387, 0.6036], ["Si", 0.835, 0.668, 0.6049], ["Si", 0.8401, 0.1713, 0.6039], ["C", 0.1687, 0.6701, 0.5898], ["C", 0.3371, 0.0035, 0.5895], ["C", 0.1661, 0.1669, 0.5899], ["C", 0.3338, 0.5028, 0.5899], ["C", 0.5022, 0.8371, 0.5886], ["C", 0.4988, 0.3348, 0.5895], ["C", 0.6688, 0.669, 0.5897], ["C", 0.8353, 0.0029, 0.5889], ["C", 0.6711, 0.172, 0.5905], ["C", 0.8347, 0.5031, 0.59], ["C", 0.0017, 0.8354, 0.5904], ["C", 0.0034, 0.3391, 0.5905], ["Si", 0.1666, 0.6669, 0.5482], ["Si", 0.3338, 0.0005, 0.548], ["Si", 0.1662, 0.1664, 0.5484], ["Si", 0.333, 0.5002, 0.5481], ["Si", 0.5002, 0.834, 0.5475], ["Si", 0.4995, 0.3333, 0.548], ["Si", 0.6674, 0.6669, 0.548], ["Si", 0.8339, 0.0007, 0.5477], ["Si", 0.6676, 0.1678, 0.5484], ["Si", 0.8337, 0.5006, 0.5484], ["Si", 0.0001, 0.8336, 0.5484], ["Si", 0.0005, 0.3346, 0.5486], ["C", 0.1667, 0.5, 0.5341], ["C", 0.3333, 0.8333, 0.5341], ["C", 0.1667, 1.0, 0.5341], ["C", 0.3333, 0.3333, 0.5341], ["C", 0.5, 0.6667, 0.5341], ["C", 0.5, 0.1667, 0.5341], ["C", 0.6667, 0.5, 0.5341], ["C", 0.8333, 0.8333, 0.5341], ["C", 0.6667, 1.0, 0.5341], ["C", 0.8333, 0.3333, 0.5341], ["C", 0.0, 0.6667, 0.5341], ["C", 0.0, 0.1667, 0.5341], ["Si", 0.1667, 0.5, 0.4924], ["Si", 0.3333, 0.8333, 0.4924], ["Si", 0.1667, 1.0, 0.4924], ["Si", 0.3333, 0.3333, 0.4924], ["Si", 0.5, 0.6667, 0.4924], ["Si", 0.5, 0.1667, 0.4924], ["Si", 0.6667, 0.5, 0.4924], ["Si", 0.8333, 0.8333, 0.4924], ["Si", 0.6667, 1.0, 0.4924], ["Si", 0.8333, 0.3333, 0.4924], ["Si", 0.0, 0.6667, 0.4924], ["Si", 0.0, 0.1667, 0.4924], ["C", 0.1667, 0.6667, 0.4785], ["C", 0.3333, 0.0, 0.4785], ["C", 0.1667, 0.1667, 0.4785], ["C", 0.3333, 0.5, 0.4785], ["C", 0.5, 0.8333, 0.4785], ["C", 0.5, 0.3333, 0.4785], ["C", 0.6667, 0.6667, 0.4785], ["C", 0.8333, 0.0, 0.4785], ["C", 0.6667, 0.1667, 0.4785], ["C", 0.8333, 0.5, 0.4785], ["C", 0.0, 0.8333, 0.4785], ["C", 0.0, 0.3333, 0.4785], ["Si", 0.1667, 0.6667, 0.4369], ["Si", 0.3333, 0.0, 0.4369], ["Si", 0.1667, 0.1667, 0.4369], ["Si", 0.3333, 0.5, 0.4369], ["Si", 0.5, 0.8333, 0.4369], ["Si", 0.5, 0.3333, 0.4369], ["Si", 0.6667, 0.6667, 0.4369], ["Si", 0.8333, 0.0, 0.4369], ["Si", 0.6667, 0.1667, 0.4369], ["Si", 0.8333, 0.5, 0.4369], ["Si", 0.0, 0.8333, 0.4369], ["Si", 0.0, 0.3333, 0.4369], ["C", 1.0, 0.5, 0.4232], ["C", 0.1667, 0.8333, 0.4232], ["C", 0.0, 0.0, 0.4232], ["C", 0.1667, 0.3333, 0.4232], ["C", 0.3333, 0.6667, 0.4232], ["C", 0.3333, 0.1667, 0.4232], ["C", 0.5, 0.5, 0.4232], ["C", 0.6667, 0.8333, 0.4232], ["C", 0.5, 1.0, 0.4232], ["C", 0.6667, 0.3333, 0.4232], ["C", 0.8333, 0.6667, 0.4232], ["C", 0.8333, 0.1667, 0.4232], ["Si", 1.0, 0.5, 0.3815], ["Si", 0.1667, 0.8333, 0.3815], ["Si", 0.0, 0.0, 0.3815], ["Si", 0.1667, 0.3333, 0.3815], ["Si", 0.3333, 0.6667, 0.3815], ["Si", 0.3333, 0.1667, 0.3815], ["Si", 0.5, 0.5, 0.3815], ["Si", 0.6667, 0.8333, 0.3815], ["Si", 0.5, 1.0, 0.3815], ["Si", 0.6667, 0.3333, 0.3815], ["Si", 0.8333, 0.6667, 0.3815], ["Si", 0.8333, 0.1667, 0.3815], ["C", 0.1667, 0.6667, 0.3676], ["C", 0.3333, 0.0, 0.3676], ["C", 0.1667, 0.1667, 0.3676], ["C", 0.3333, 0.5, 0.3676], ["C", 0.5, 0.8333, 0.3676], ["C", 0.5, 0.3333, 0.3676], ["C", 0.6667, 0.6667, 0.3676], ["C", 0.8333, 0.0, 0.3676], ["C", 0.6667, 0.1667, 0.3676], ["C", 0.8333, 0.5, 0.3676], ["C", 0.0, 0.8333, 0.3676], ["C", 0.0, 0.3333, 0.3676], ["H", 0.1667, 0.6667, 0.3441], ["H", 0.3333, 0.0, 0.3441], ["H", 0.1667, 0.1667, 0.3441], ["H", 0.3333, 0.5, 0.3441], ["H", 0.5, 0.8333, 0.3441], ["H", 0.5, 0.3333, 0.3441], ["H", 0.6667, 0.6667, 0.3441], ["H", 0.8333, 0.0, 0.3441], ["H", 0.6667, 0.1667, 0.3441], ["H", 0.8333, 0.5, 0.3441], ["H", 0.0, 0.8333, 0.3441], ["H", 0.0, 0.3333, 0.3441], ["Si", 0.0001, 0.5032, 0.999], ["Si", 0.1682, 0.8343, 0.9992], ["Si", 0.997, 0.0016, 0.0011], ["Si", 0.1614, 0.3333, 0.9997], ["Si", 0.3334, 0.6684, 0.0007], ["Si", 0.3297, 0.1711, 1.0], ["Si", 0.4972, 0.5041, 0.9999], ["Si", 0.6633, 0.8355, 0.0006], ["Si", 0.5003, 0.0036, 0.999], ["Si", 0.6579, 0.3327, 0.0003], ["Si", 0.831, 0.6693, 0.9994], ["Si", 0.8278, 0.1685, 0.0001], ["C", 0.1655, 0.6682, 0.0137], ["C", 0.3321, 0.0036, 0.0126], ["C", 0.1631, 0.1683, 0.0138], ["C", 0.3286, 0.4994, 0.0139], ["C", 0.4978, 0.836, 0.014], ["C", 0.4952, 0.336, 0.0145], ["C", 0.6649, 0.6688, 0.0142], ["C", 0.8312, 0.003, 0.0141], ["C", 0.6639, 0.1691, 0.0142], ["C", 0.8307, 0.5009, 0.0123], ["C", 0.0006, 0.8351, 0.0133], ["C", 0.9969, 0.3349, 0.0134], ["Si", 0.1664, 0.6669, 0.0553], ["Si", 0.3332, 0.0007, 0.0548], ["Si", 0.1663, 0.1672, 0.0555], ["Si", 0.3324, 0.4997, 0.0554], ["Si", 0.4997, 0.8339, 0.0554], ["Si", 0.4992, 0.3337, 0.0555], ["Si", 0.6663, 0.6668, 0.0553], ["Si", 0.8329, 0.0006, 0.0555], ["Si", 0.6662, 0.1669, 0.0554], ["Si", 0.8328, 0.5001, 0.0547], ["Si", 0.0003, 0.8335, 0.0551], ["Si", 0.9995, 0.3337, 0.0552], ["C", 0.1667, 0.5, 0.0692], ["C", 0.3333, 0.8333, 0.0692], ["C", 0.1667, 1.0, 0.0692], ["C", 0.3333, 0.3333, 0.0692], ["C", 0.5, 0.6667, 0.0692], ["C", 0.5, 0.1667, 0.0692], ["C", 0.6667, 0.5, 0.0692], ["C", 0.8333, 0.8333, 0.0692], ["C", 0.6667, 1.0, 0.0692], ["C", 0.8333, 0.3333, 0.0692], ["C", 0.0, 0.6667, 0.0692], ["C", 0.0, 0.1667, 0.0692], ["Si", 0.1667, 0.5, 0.1108], ["Si", 0.3333, 0.8333, 0.1108], ["Si", 0.1667, 1.0, 0.1108], ["Si", 0.3333, 0.3333, 0.1108], ["Si", 0.5, 0.6667, 0.1108], ["Si", 0.5, 0.1667, 0.1108], ["Si", 0.6667, 0.5, 0.1108], ["Si", 0.8333, 0.8333, 0.1108], ["Si", 0.6667, 1.0, 0.1108], ["Si", 0.8333, 0.3333, 0.1108], ["Si", 0.0, 0.6667, 0.1108], ["Si", 0.0, 0.1667, 0.1108], ["C", 0.1667, 0.6667, 0.1247], ["C", 0.3333, 0.0, 0.1247], ["C", 0.1667, 0.1667, 0.1247], ["C", 0.3333, 0.5, 0.1247], ["C", 0.5, 0.8333, 0.1247], ["C", 0.5, 0.3333, 0.1247], ["C", 0.6667, 0.6667, 0.1247], ["C", 0.8333, 0.0, 0.1247], ["C", 0.6667, 0.1667, 0.1247], ["C", 0.8333, 0.5, 0.1247], ["C", 0.0, 0.8333, 0.1247], ["C", 0.0, 0.3333, 0.1247], ["Si", 0.1667, 0.6667, 0.1663], ["Si", 0.3333, 0.0, 0.1663], ["Si", 0.1667, 0.1667, 0.1663], ["Si", 0.3333, 0.5, 0.1663], ["Si", 0.5, 0.8333, 0.1663], ["Si", 0.5, 0.3333, 0.1663], ["Si", 0.6667, 0.6667, 0.1663], ["Si", 0.8333, 0.0, 0.1663], ["Si", 0.6667, 0.1667, 0.1663], ["Si", 0.8333, 0.5, 0.1663], ["Si", 0.0, 0.8333, 0.1663], ["Si", 0.0, 0.3333, 0.1663], ["C", 1.0, 0.5, 0.18], ["C", 0.1667, 0.8333, 0.18], ["C", 0.0, 0.0, 0.18], ["C", 0.1667, 0.3333, 0.18], ["C", 0.3333, 0.6667, 0.18], ["C", 0.3333, 0.1667, 0.18], ["C", 0.5, 0.5, 0.18], ["C", 0.6667, 0.8333, 0.18], ["C", 0.5, 1.0, 0.18], ["C", 0.6667, 0.3333, 0.18], ["C", 0.8333, 0.6667, 0.18], ["C", 0.8333, 0.1667, 0.18], ["Si", 1.0, 0.5, 0.2217], ["Si", 0.1667, 0.8333, 0.2217], ["Si", 0.0, 0.0, 0.2217], ["Si", 0.1667, 0.3333, 0.2217], ["Si", 0.3333, 0.6667, 0.2217], ["Si", 0.3333, 0.1667, 0.2217], ["Si", 0.5, 0.5, 0.2217], ["Si", 0.6667, 0.8333, 0.2217], ["Si", 0.5, 1.0, 0.2217], ["Si", 0.6667, 0.3333, 0.2217], ["Si", 0.8333, 0.6667, 0.2217], ["Si", 0.8333, 0.1667, 0.2217], ["C", 0.1667, 0.6667, 0.2356], ["C", 0.3333, 0.0, 0.2356], ["C", 0.1667, 0.1667, 0.2356], ["C", 0.3333, 0.5, 0.2356], ["C", 0.5, 0.8333, 0.2356], ["C", 0.5, 0.3333, 0.2356], ["C", 0.6667, 0.6667, 0.2356], ["C", 0.8333, 0.0, 0.2356], ["C", 0.6667, 0.1667, 0.2356], ["C", 0.8333, 0.5, 0.2356], ["C", 0.0, 0.8333, 0.2356], ["C", 0.0, 0.3333, 0.2356], ["H", 0.1667, 0.6667, 0.2591], ["H", 0.3333, 0.0, 0.2591], ["H", 0.1667, 0.1667, 0.2591], ["H", 0.3333, 0.5, 0.2591], ["H", 0.5, 0.8333, 0.2591], ["H", 0.5, 0.3333, 0.2591], ["H", 0.6667, 0.6667, 0.2591], ["H", 0.8333, 0.0, 0.2591], ["H", 0.6667, 0.1667, 0.2591], ["H", 0.8333, 0.5, 0.2591], ["H", 0.0, 0.8333, 0.2591], ["H", 0.0, 0.3333, 0.2591], ["O", 0.1723, 0.3289, 0.64], ["N", 0.5152, 0.9983, 0.6411], ["O", 0.7857, 0.6123, 0.8686], ["Ga", 0.9793, 0.9629, 0.7124], ["O", 0.3081, 0.7107, 0.7414], ["Ta", 0.7234, 0.2654, 0.8274], ["O", 0.8739, 0.2464, 0.7464], ["O", 0.8227, 0.8743, 0.9093], ["Ga", 0.7442, 0.0784, 0.7649], ["O", 0.8962, 0.8211, 0.7434], ["O", 0.2093, 0.5827, 0.9164], ["O", 0.3452, 0.3777, 0.9163], ["Ga", 0.6589, 0.8815, 0.8931], ["O", 0.8202, 0.1786, 0.9636], ["Ga", 0.3154, 0.1499, 0.6789], ["O", 0.0131, 0.5064, 0.9628], ["Ga", 0.0026, 0.9052, 0.8939], ["O", 0.5179, 0.7032, 0.9105], ["Ta", 0.7679, 0.4375, 0.8896], ["O", 0.1883, 0.7102, 0.685], ["Ta", 0.682, 0.023, 0.6628], ["O", 0.0807, 0.9508, 0.7959], ["O", 0.672, 0.107, 0.8001], ["O", 0.3512, 0.6873, 0.639], ["O", 0.6688, 0.8397, 0.6385], ["O", 0.3426, 0.6652, 0.9649], ["O", 0.4839, 0.7735, 0.7965], ["Ga", 0.017, 0.6863, 0.6604], ["O", 0.8921, 0.4485, 0.8229], ["O", 0.5022, 0.5099, 0.6391], ["O", 0.214, 0.2121, 0.814], ["O", 0.5978, 0.9727, 0.7385], ["O", 0.836, 0.6848, 0.9638], ["O", 0.3139, 0.0644, 0.8557], ["Ta", 0.5455, 0.3533, 0.7634], ["Ga", 0.529, 0.0813, 0.718], ["Ga", 0.6368, 0.1407, 0.9373], ["O", 0.0467, 0.1064, 0.7478], ["N", 0.485, 0.5007, 0.9624], ["O", 0.0173, 0.2731, 0.9096], ["Ga", 0.0311, 0.1893, 0.6628], ["O", 0.5541, 0.6908, 0.7438], ["Ta", 0.198, 0.5752, 0.7117], ["O", 0.511, 0.8313, 0.6853], ["O", 0.987, 0.9097, 0.8544], ["O", 0.1312, 0.1183, 0.6907], ["Ga", 0.1498, 0.0253, 0.8348], ["Ga", 0.1815, 0.1224, 0.7752], ["O", 0.3184, 0.1865, 0.9634], ["Ga", 0.8295, 0.5381, 0.7966], ["O", 0.3672, 0.015, 0.6945], ["Ta", 0.3935, 0.6295, 0.7679], ["O", 0.3224, 0.5382, 0.6908], ["N", 0.6389, 0.2812, 0.8647], ["Ga", 0.0547, 0.273, 0.735], ["Ga", 0.1458, 0.1628, 0.9417], ["O", 0.5094, 0.0098, 0.9638], ["N", 0.8486, 0.1573, 0.6418], ["Ga", 0.8487, 0.33, 0.7083], ["Ta", 0.6322, 0.469, 0.6691], ["O", 0.6329, 0.6459, 0.6838], ["Ga", 0.8143, 0.8194, 0.6613], ["Ta", 0.0229, 0.3515, 0.8728], ["O", 0.4726, 0.3286, 0.6895], ["Ta", 0.4622, 0.0629, 0.878], ["O", 0.6067, 0.2448, 0.7407], ["Ga", 0.8876, 0.8655, 0.7821], ["N", 0.6418, 0.3607, 0.7993], ["O", 0.0283, 0.7503, 0.9089], ["O", 0.9839, 0.9957, 0.6407], ["O", 0.1817, 0.8251, 0.963], ["O", 0.2483, 0.5225, 0.8036], ["O", 0.7863, 0.959, 0.7888], ["O", 0.3293, 0.1584, 0.6395], ["O", 0.6527, 0.4792, 0.9152], ["O", 0.201, 0.3934, 0.8562], ["Ga", 0.3461, 0.8596, 0.6637], ["O", 0.9701, 0.4917, 0.8802], ["O", 0.143, 0.3194, 0.9625], ["O", 0.3269, 0.8879, 0.9021], ["O", 0.693, 0.1638, 0.6921], ["O", 0.4911, 0.1801, 0.9153], ["O", 0.6862, 0.5309, 0.7446], ["O", 0.4336, 0.461, 0.7827], ["O", 0.5032, 0.5266, 0.8413], ["O", 0.623, 0.3166, 0.9648], ["O", 0.9543, 0.6333, 0.7674], ["O", 0.7904, 0.6953, 0.8061], ["Ta", 0.3765, 0.5633, 0.9328], ["O", 0.1427, 0.0725, 0.909], ["Ga", 0.6307, 0.8327, 0.7161], ["Ta", 0.3209, 0.4211, 0.821], ["N", 0.8082, 0.9445, 0.6933], ["O", 0.7771, 0.4718, 0.6959], ["O", 0.6213, 0.027, 0.9033], ["O", 0.6551, 0.355, 0.6395], ["O", 0.3552, 0.1911, 0.76], ["Ga", 0.4668, 0.6431, 0.6638], ["Ga", 0.9587, 0.3392, 0.9419], ["Ga", 0.6198, 0.921, 0.8202], ["O", 0.9936, 0.0032, 0.9644], ["O", 0.8695, 0.2221, 0.8496], ["O", 0.1792, 0.8418, 0.6398], ["O", 0.9906, 0.52, 0.7217], ["N", 0.6759, 0.8407, 0.8528], ["N", 0.836, 0.6686, 0.6435], ["Ga", 0.819, 0.8319, 0.9479], ["O", 0.2078, 0.4463, 0.7456], ["O", 0.9734, 0.7724, 0.6969], ["Ta", 0.184, 0.7474, 0.9253], ["O", 0.0204, 0.3162, 0.6963], ["Ta", 0.8796, 0.6285, 0.7293], ["Ta", 0.6972, 0.6802, 0.8433], ["Ta", 0.4893, 0.3475, 0.9371], ["O", 0.0021, 0.5225, 0.6411], ["O", 0.6716, 0.8427, 0.9651], ["O", 0.5385, 0.0065, 0.8469], ["O", 0.7924, 0.3223, 0.9203]]}, "structure_after_r2scan": {"lattice_angstrom": [[9.228, 5.328, 0.0], [-9.228, 5.328, 0.0], [0.0, 0.0, 45.43]], "sites_fractional": [["Si", 0.0002, 0.5008, 0.6049], ["Si", 0.171, 0.834, 0.6036], ["Si", 0.9997, 0.9982, 0.6032], ["Si", 0.1668, 0.3304, 0.6044], ["Si", 0.3348, 0.6673, 0.6023], ["Si", 0.3322, 0.1631, 0.6043], ["Si", 0.4986, 0.4981, 0.602], ["Si", 0.6675, 0.8327, 0.6008], ["Si", 0.5029, 0.9999, 0.6033], ["Si", 0.6658, 0.3355, 0.6034], ["Si", 0.8341, 0.6643, 0.6044], ["Si", 0.8389, 0.1667, 0.6038], ["C", 0.1675, 0.6664, 0.5897], ["C", 0.3358, 0.9994, 0.5898], ["C", 0.1665, 0.1644, 0.5898], ["C", 0.3324, 0.4987, 0.5898], ["C", 0.5014, 0.8333, 0.5885], ["C", 0.4978, 0.3312, 0.5894], ["C", 0.6678, 0.6652, 0.5894], ["C", 0.8347, 0.9993, 0.5885], ["C", 0.67, 0.1688, 0.5907], ["C", 0.8337, 0.4995, 0.5897], ["C", 0.0018, 0.832, 0.5904], ["C", 0.0022, 0.335, 0.5904], ["Si", 0.1665, 0.6664, 0.5481], ["Si", 0.3336, 0.9997, 0.5481], ["Si", 0.1665, 0.1661, 0.5482], ["Si", 0.3326, 0.4993, 0.548], ["Si", 0.5001, 0.8335, 0.5474], ["Si", 0.4992, 0.3326, 0.5479], ["Si", 0.6673, 0.6662, 0.5477], ["Si", 0.8338, 0.0002, 0.5475], ["Si", 0.6675, 0.1673, 0.5484], ["Si", 0.8335, 0.5, 0.5482], ["Si", 0.0004, 0.833, 0.5483], ["Si", 0.0002, 0.3338, 0.5485], ["C", 0.1667, 0.5, 0.5341], ["C", 0.3333, 0.8333, 0.5341], ["C", 0.1667, 1.0, 0.5341], ["C", 0.3333, 0.3333, 0.5341], ["C", 0.5, 0.6667, 0.5341], ["C", 0.5, 0.1667, 0.5341], ["C", 0.6667, 0.5, 0.5341], ["C", 0.8333, 0.8333, 0.5341], ["C", 0.6667, 1.0, 0.5341], ["C", 0.8333, 0.3333, 0.5341], ["C", 0.0, 0.6667, 0.5341], ["C", 0.0, 0.1667, 0.5341], ["Si", 0.1667, 0.5, 0.4924], ["Si", 0.3333, 0.8333, 0.4924], ["Si", 0.1667, 1.0, 0.4924], ["Si", 0.3333, 0.3333, 0.4924], ["Si", 0.5, 0.6667, 0.4924], ["Si", 0.5, 0.1667, 0.4924], ["Si", 0.6667, 0.5, 0.4924], ["Si", 0.8333, 0.8333, 0.4924], ["Si", 0.6667, 1.0, 0.4924], ["Si", 0.8333, 0.3333, 0.4924], ["Si", 0.0, 0.6667, 0.4924], ["Si", 0.0, 0.1667, 0.4924], ["C", 0.1667, 0.6667, 0.4785], ["C", 0.3333, 0.0, 0.4785], ["C", 0.1667, 0.1667, 0.4785], ["C", 0.3333, 0.5, 0.4785], ["C", 0.5, 0.8333, 0.4785], ["C", 0.5, 0.3333, 0.4785], ["C", 0.6667, 0.6667, 0.4785], ["C", 0.8333, 0.0, 0.4785], ["C", 0.6667, 0.1667, 0.4785], ["C", 0.8333, 0.5, 0.4785], ["C", 0.0, 0.8333, 0.4785], ["C", 0.0, 0.3333, 0.4785], ["Si", 0.1667, 0.6667, 0.4369], ["Si", 0.3333, 0.0, 0.4369], ["Si", 0.1667, 0.1667, 0.4369], ["Si", 0.3333, 0.5, 0.4369], ["Si", 0.5, 0.8333, 0.4369], ["Si", 0.5, 0.3333, 0.4369], ["Si", 0.6667, 0.6667, 0.4369], ["Si", 0.8333, 0.0, 0.4369], ["Si", 0.6667, 0.1667, 0.4369], ["Si", 0.8333, 0.5, 0.4369], ["Si", 0.0, 0.8333, 0.4369], ["Si", 0.0, 0.3333, 0.4369], ["C", 1.0, 0.5, 0.4232], ["C", 0.1667, 0.8333, 0.4232], ["C", 0.0, 0.0, 0.4232], ["C", 0.1667, 0.3333, 0.4232], ["C", 0.3333, 0.6667, 0.4232], ["C", 0.3333, 0.1667, 0.4232], ["C", 0.5, 0.5, 0.4232], ["C", 0.6667, 0.8333, 0.4232], ["C", 0.5, 1.0, 0.4232], ["C", 0.6667, 0.3333, 0.4232], ["C", 0.8333, 0.6667, 0.4232], ["C", 0.8333, 0.1667, 0.4232], ["Si", 1.0, 0.5, 0.3815], ["Si", 0.1667, 0.8333, 0.3815], ["Si", 0.0, 0.0, 0.3815], ["Si", 0.1667, 0.3333, 0.3815], ["Si", 0.3333, 0.6667, 0.3815], ["Si", 0.3333, 0.1667, 0.3815], ["Si", 0.5, 0.5, 0.3815], ["Si", 0.6667, 0.8333, 0.3815], ["Si", 0.5, 1.0, 0.3815], ["Si", 0.6667, 0.3333, 0.3815], ["Si", 0.8333, 0.6667, 0.3815], ["Si", 0.8333, 0.1667, 0.3815], ["C", 0.1667, 0.6667, 0.3676], ["C", 0.3333, 0.0, 0.3676], ["C", 0.1667, 0.1667, 0.3676], ["C", 0.3333, 0.5, 0.3676], ["C", 0.5, 0.8333, 0.3676], ["C", 0.5, 0.3333, 0.3676], ["C", 0.6667, 0.6667, 0.3676], ["C", 0.8333, 0.0, 0.3676], ["C", 0.6667, 0.1667, 0.3676], ["C", 0.8333, 0.5, 0.3676], ["C", 0.0, 0.8333, 0.3676], ["C", 0.0, 0.3333, 0.3676], ["H", 0.1667, 0.6667, 0.3441], ["H", 0.3333, 0.0, 0.3441], ["H", 0.1667, 0.1667, 0.3441], ["H", 0.3333, 0.5, 0.3441], ["H", 0.5, 0.8333, 0.3441], ["H", 0.5, 0.3333, 0.3441], ["H", 0.6667, 0.6667, 0.3441], ["H", 0.8333, 0.0, 0.3441], ["H", 0.6667, 0.1667, 0.3441], ["H", 0.8333, 0.5, 0.3441], ["H", 0.0, 0.8333, 0.3441], ["H", 0.0, 0.3333, 0.3441], ["Si", 0.0013, 0.5018, 0.9988], ["Si", 0.1688, 0.8323, 0.9994], ["Si", 0.999, 0.0011, 0.0007], ["Si", 0.1632, 0.3319, 0.9998], ["Si", 0.3339, 0.6667, 1.0], ["Si", 0.3298, 0.1672, 0.0], ["Si", 0.4991, 0.5011, 0.9999], ["Si", 0.6646, 0.8339, 0.0002], ["Si", 0.5018, 0.0018, 0.9993], ["Si", 0.66, 0.3314, 0.001], ["Si", 0.8326, 0.668, 0.9993], ["Si", 0.83, 0.1661, 0.0006], ["C", 0.1666, 0.6661, 0.0135], ["C", 0.3333, 0.0013, 0.0127], ["C", 0.1645, 0.1672, 0.0138], ["C", 0.3305, 0.4987, 0.0134], ["C", 0.4984, 0.8337, 0.0136], ["C", 0.4958, 0.3332, 0.0145], ["C", 0.6659, 0.6671, 0.0139], ["C", 0.8323, 0.0008, 0.0141], ["C", 0.6658, 0.1676, 0.0143], ["C", 0.8324, 0.4997, 0.0122], ["C", 0.0018, 0.8343, 0.0132], ["C", 0.9985, 0.3338, 0.0132], ["Si", 0.1666, 0.6664, 0.0552], ["Si", 0.3334, 0.0002, 0.0549], ["Si", 0.1663, 0.1668, 0.0555], ["Si", 0.3327, 0.4996, 0.0552], ["Si", 0.4996, 0.8332, 0.0552], ["Si", 0.499, 0.3333, 0.0556], ["Si", 0.6663, 0.6665, 0.0552], ["Si", 0.833, 0.0, 0.0555], ["Si", 0.6664, 0.1666, 0.0555], ["Si", 0.8333, 0.5, 0.0548], ["Si", 0.0005, 0.8335, 0.0551], ["Si", 0.9998, 0.3336, 0.0552], ["C", 0.1667, 0.5, 0.0692], ["C", 0.3333, 0.8333, 0.0692], ["C", 0.1667, 1.0, 0.0692], ["C", 0.3333, 0.3333, 0.0692], ["C", 0.5, 0.6667, 0.0692], ["C", 0.5, 0.1667, 0.0692], ["C", 0.6667, 0.5, 0.0692], ["C", 0.8333, 0.8333, 0.0692], ["C", 0.6667, 1.0, 0.0692], ["C", 0.8333, 0.3333, 0.0692], ["C", 0.0, 0.6667, 0.0692], ["C", 0.0, 0.1667, 0.0692], ["Si", 0.1667, 0.5, 0.1108], ["Si", 0.3333, 0.8333, 0.1108], ["Si", 0.1667, 1.0, 0.1108], ["Si", 0.3333, 0.3333, 0.1108], ["Si", 0.5, 0.6667, 0.1108], ["Si", 0.5, 0.1667, 0.1108], ["Si", 0.6667, 0.5, 0.1108], ["Si", 0.8333, 0.8333, 0.1108], ["Si", 0.6667, 1.0, 0.1108], ["Si", 0.8333, 0.3333, 0.1108], ["Si", 0.0, 0.6667, 0.1108], ["Si", 0.0, 0.1667, 0.1108], ["C", 0.1667, 0.6667, 0.1247], ["C", 0.3333, 0.0, 0.1247], ["C", 0.1667, 0.1667, 0.1247], ["C", 0.3333, 0.5, 0.1247], ["C", 0.5, 0.8333, 0.1247], ["C", 0.5, 0.3333, 0.1247], ["C", 0.6667, 0.6667, 0.1247], ["C", 0.8333, 0.0, 0.1247], ["C", 0.6667, 0.1667, 0.1247], ["C", 0.8333, 0.5, 0.1247], ["C", 0.0, 0.8333, 0.1247], ["C", 0.0, 0.3333, 0.1247], ["Si", 0.1667, 0.6667, 0.1663], ["Si", 0.3333, 0.0, 0.1663], ["Si", 0.1667, 0.1667, 0.1663], ["Si", 0.3333, 0.5, 0.1663], ["Si", 0.5, 0.8333, 0.1663], ["Si", 0.5, 0.3333, 0.1663], ["Si", 0.6667, 0.6667, 0.1663], ["Si", 0.8333, 0.0, 0.1663], ["Si", 0.6667, 0.1667, 0.1663], ["Si", 0.8333, 0.5, 0.1663], ["Si", 0.0, 0.8333, 0.1663], ["Si", 0.0, 0.3333, 0.1663], ["C", 1.0, 0.5, 0.18], ["C", 0.1667, 0.8333, 0.18], ["C", 0.0, 0.0, 0.18], ["C", 0.1667, 0.3333, 0.18], ["C", 0.3333, 0.6667, 0.18], ["C", 0.3333, 0.1667, 0.18], ["C", 0.5, 0.5, 0.18], ["C", 0.6667, 0.8333, 0.18], ["C", 0.5, 1.0, 0.18], ["C", 0.6667, 0.3333, 0.18], ["C", 0.8333, 0.6667, 0.18], ["C", 0.8333, 0.1667, 0.18], ["Si", 1.0, 0.5, 0.2217], ["Si", 0.1667, 0.8333, 0.2217], ["Si", 0.0, 0.0, 0.2217], ["Si", 0.1667, 0.3333, 0.2217], ["Si", 0.3333, 0.6667, 0.2217], ["Si", 0.3333, 0.1667, 0.2217], ["Si", 0.5, 0.5, 0.2217], ["Si", 0.6667, 0.8333, 0.2217], ["Si", 0.5, 1.0, 0.2217], ["Si", 0.6667, 0.3333, 0.2217], ["Si", 0.8333, 0.6667, 0.2217], ["Si", 0.8333, 0.1667, 0.2217], ["C", 0.1667, 0.6667, 0.2356], ["C", 0.3333, 0.0, 0.2356], ["C", 0.1667, 0.1667, 0.2356], ["C", 0.3333, 0.5, 0.2356], ["C", 0.5, 0.8333, 0.2356], ["C", 0.5, 0.3333, 0.2356], ["C", 0.6667, 0.6667, 0.2356], ["C", 0.8333, 0.0, 0.2356], ["C", 0.6667, 0.1667, 0.2356], ["C", 0.8333, 0.5, 0.2356], ["C", 0.0, 0.8333, 0.2356], ["C", 0.0, 0.3333, 0.2356], ["H", 0.1667, 0.6667, 0.2591], ["H", 0.3333, 0.0, 0.2591], ["H", 0.1667, 0.1667, 0.2591], ["H", 0.3333, 0.5, 0.2591], ["H", 0.5, 0.8333, 0.2591], ["H", 0.5, 0.3333, 0.2591], ["H", 0.6667, 0.6667, 0.2591], ["H", 0.8333, 0.0, 0.2591], ["H", 0.6667, 0.1667, 0.2591], ["H", 0.8333, 0.5, 0.2591], ["H", 0.0, 0.8333, 0.2591], ["H", 0.0, 0.3333, 0.2591], ["O", 0.1664, 0.3209, 0.64], ["N", 0.5132, 0.9891, 0.6413], ["O", 0.7952, 0.5888, 0.8689], ["Ga", 0.9891, 0.9352, 0.7118], ["O", 0.2802, 0.683, 0.7396], ["Ta", 0.7289, 0.2207, 0.8296], ["O", 0.8911, 0.1914, 0.7498], ["O", 0.823, 0.8518, 0.9091], ["Ga", 0.7463, 0.0222, 0.7665], ["O", 0.8994, 0.793, 0.7437], ["O", 0.2003, 0.5509, 0.9167], ["O", 0.3366, 0.3537, 0.9179], ["Ga", 0.6584, 0.8546, 0.893], ["O", 0.8277, 0.1731, 0.9639], ["Ga", 0.3207, 0.1327, 0.6788], ["O", 0.0175, 0.5042, 0.9622], ["Ga", 0.0039, 0.8783, 0.8949], ["O", 0.5107, 0.6793, 0.9098], ["Ta", 0.7718, 0.4132, 0.8897], ["O", 0.1837, 0.6805, 0.6848], ["Ta", 0.6784, 0.0101, 0.662], ["O", 0.0967, 0.9126, 0.7967], ["O", 0.6856, 0.0678, 0.8013], ["O", 0.3475, 0.6794, 0.6385], ["O", 0.67, 0.8333, 0.638], ["O", 0.3369, 0.6599, 0.9635], ["O", 0.4669, 0.7672, 0.7948], ["Ga", 0.0108, 0.6723, 0.6605], ["O", 0.908, 0.402, 0.8237], ["O", 0.4999, 0.5039, 0.6386], ["O", 0.228, 0.1715, 0.8148], ["O", 0.5991, 0.9384, 0.739], ["O", 0.8375, 0.6815, 0.9637], ["O", 0.3096, 0.0241, 0.8585], ["Ta", 0.5613, 0.3189, 0.7661], ["Ga", 0.5293, 0.0517, 0.7205], ["Ga", 0.652, 0.1209, 0.9379], ["O", 0.0882, 0.0813, 0.7481], ["N", 0.4875, 0.4919, 0.962], ["O", 0.0219, 0.2495, 0.9104], ["Ga", 0.0332, 0.1751, 0.6629], ["O", 0.5338, 0.656, 0.7438], ["Ta", 0.1758, 0.5312, 0.7091], ["O", 0.5084, 0.8146, 0.685], ["O", 0.9825, 0.8744, 0.8548], ["O", 0.1348, 0.0969, 0.6899], ["Ga", 0.1507, 0.9889, 0.8358], ["Ga", 0.216, 0.0838, 0.776], ["O", 0.3176, 0.177, 0.9633], ["Ga", 0.8534, 0.5016, 0.7985], ["O", 0.3729, 0.9976, 0.695], ["Ta", 0.3759, 0.6232, 0.7658], ["O", 0.3117, 0.512, 0.6888], ["N", 0.6442, 0.2567, 0.8657], ["Ga", 0.0775, 0.2392, 0.7363], ["Ga", 0.1513, 0.1614, 0.9391], ["O", 0.5135, 0.0073, 0.9639], ["N", 0.8448, 0.1472, 0.6419], ["Ga", 0.835, 0.2724, 0.7189], ["Ta", 0.6243, 0.4602, 0.669], ["O", 0.6151, 0.6339, 0.6849], ["Ga", 0.8213, 0.8191, 0.6594], ["Ta", 0.0302, 0.3247, 0.8727], ["O", 0.4724, 0.3123, 0.6901], ["Ta", 0.4628, 0.0383, 0.8813], ["O", 0.6474, 0.2307, 0.7394], ["Ga", 0.9046, 0.8289, 0.7831], ["N", 0.6649, 0.3244, 0.8002], ["O", 0.0346, 0.7267, 0.9098], ["O", 0.9853, 0.9916, 0.6398], ["O", 0.1812, 0.8205, 0.9633], ["O", 0.2762, 0.4922, 0.8008], ["O", 0.7885, 0.9049, 0.7889], ["O", 0.3298, 0.1523, 0.6395], ["O", 0.6463, 0.4533, 0.9131], ["O", 0.204, 0.3625, 0.8536], ["Ga", 0.3438, 0.8415, 0.6644], ["O", 0.9727, 0.4617, 0.8795], ["O", 0.1475, 0.3198, 0.9623], ["O", 0.3317, 0.8591, 0.9047], ["O", 0.6955, 0.1356, 0.6942], ["O", 0.491, 0.1598, 0.9159], ["O", 0.6905, 0.5013, 0.7481], ["O", 0.4323, 0.3799, 0.7839], ["O", 0.5253, 0.5048, 0.8384], ["O", 0.6268, 0.3164, 0.9653], ["O", 0.9603, 0.599, 0.7673], ["O", 0.8099, 0.6604, 0.8074], ["Ta", 0.3722, 0.5432, 0.9333], ["O", 0.1403, 0.051, 0.9086], ["Ga", 0.6288, 0.7921, 0.7136], ["Ta", 0.3383, 0.3854, 0.8205], ["N", 0.8155, 0.9219, 0.694], ["O", 0.7725, 0.4903, 0.6951], ["O", 0.625, 0.0036, 0.9041], ["O", 0.6538, 0.3511, 0.6393], ["O", 0.3888, 0.127, 0.7608], ["Ga", 0.4572, 0.629, 0.663], ["Ga", 0.9743, 0.3336, 0.9423], ["Ga", 0.6014, 0.885, 0.8224], ["O", 0.9966, 0.0049, 0.9638], ["O", 0.8744, 0.1821, 0.8523], ["O", 0.1778, 0.8305, 0.6406], ["O", 0.9655, 0.4719, 0.7203], ["N", 0.6691, 0.81, 0.8528], ["N", 0.8339, 0.6636, 0.6432], ["Ga", 0.8253, 0.8326, 0.9488], ["O", 0.2126, 0.4269, 0.745], ["O", 0.9886, 0.7561, 0.6981], ["Ta", 0.1847, 0.7217, 0.9286], ["O", 0.0283, 0.2891, 0.6992], ["Ta", 0.8793, 0.6035, 0.7297], ["Ta", 0.7178, 0.6642, 0.8433], ["Ta", 0.4935, 0.3328, 0.9381], ["O", 0.9978, 0.5129, 0.6406], ["O", 0.6733, 0.8403, 0.9645], ["O", 0.5505, 0.999, 0.8476], ["O", 0.7983, 0.3048, 0.9213]]}, "definitions": "The barrier for holes is the channel's valence edge less the insulator's, and that for electrons is the insulator's conduction edge less the channel's. By our own rule, the glass's valence edge passes over one filled level for every 20 anions, which in oxides usually puts it 0.2 to 0.7 eV under the highest, and with nitrogen can put it further. Its conduction edge passes over up to as many empty levels that are spread over fewer than ten atoms.", "run_times": ["r²SCAN and HSE06 on the channel's crystal (8 atoms): 8 s on 16 vCPUs (Intel Xeon).", "melt, quench and vibrations of the glass with PET-MAD, 6 runs (112 atoms): 1,549 to 3,136 s each on 4 vCPUs (AMD EPYC).", "r²SCAN relaxation of the glass in the DFT code, 6 runs (112 atoms): 292 to 611 s each on 16 vCPUs (Intel Xeon).", "levels of the glass in the DFT code, once with HSE06 and twice with dielectric-dependent PBE0, 6 runs (112 atoms): 520 to 586 s each on 16 vCPUs (Intel Xeon).", "melt and quench of the insulator on the channel with PET-MAD, 10 runs (286 atoms): 770 to 1,953 s each on 16 vCPUs (AMD EPYC, Intel Xeon).", "r²SCAN relaxation of the stack in the DFT code, 10 runs (382 atoms): 213 to 625 s each on 16 vCPUs (Intel Xeon)."]}